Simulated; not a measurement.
{"formula": "Bi12SbO20", "space_group": "I23", "property": "plasma frequency and Fermi velocity", "method": {"name": "r²SCAN", "program": "The DFT code and BoltzTraP2 26.3.1", "known_error": "In our tests on 28 metals, its plasma frequencies missed the measured ones by 13% in the median and were mostly too high, most of all in the magnets Fe and FeSn, at 1.7 and 2.6 times the measured."}, "notes": ["BoltzTraP2 interpolated the bands from 35 irreducible k-points. The sums over the Fermi surface are at 300 K, without spin–orbit coupling. The plasma frequency is Drude's, unscreened. All electrons are taken to have one mean free path λ, which isn't calculated. Correlations that make electrons heavier are left out."], "caution": "The crystal's structure or ground state is in some doubt; see the notes after the results.", "values": {"plasma_frequency_eV": 1.47, "rms_fermi_velocity_1e5_m_per_s": 2.41, "resistivity_times_mean_free_path_1e-16_ohm_m2": 58.5}, "structure": {"cell": {"a": 10.319}, "sites": [["Bi", "24f", 0.0218, 0.1764, 0.3245], ["Sb", "2a", 0, 0, 0], ["O", "8c", 0.1928, 0.1928, 0.1928], ["O", "8c", 0.3939, 0.3939, 0.3939], ["O", "24f", 0.0089, 0.3654, 0.745]], "relaxed_in": "r²SCAN", "starting_structure": "a calculated one from the Materials Project"}, "ground_state": {"method": "r²SCAN", "program": "dft", "energy_above_hull_meV_per_atom": 48, "magnetic_order": "none"}, "notes_on_the_results": {"notes": ["On their own k-mesh, these sums have 0.24 states per eV and atom at the Fermi level.", "The remaining notes are on the crystal's structure and ground state.", "The ground state's Fermi level lies about 0.2 eV above a gap of about 2.9 eV, with 1 electron between them for every 33 atoms. A functional without exact exchange, or a high symmetry, can spread out a carrier that the real crystal traps.", "Spin–orbit coupling takes the ground state's density of states at the Fermi level from 0.25 to 0.20 per eV per atom."]}, "run_times": {"this_property": ["r²SCAN single point with band energies, 3 runs (33 atoms, 5×5×5 k-mesh): from 25 s (bands at 18 k-points) to 6.1 min (bands at 320 k-points) on 16 vCPUs (Intel Xeon), summing to 7.2 min.", "BoltzTraP2, band interpolation and Boltzmann transport, 2 runs (33 atoms, 3 bands): 2 s (18 irreducible k-points) and 2 s (35 irreducible k-points) on 4 vCPUs (Intel Xeon).", "Together these used 1.9 vCPU-hours."]}}